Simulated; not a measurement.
{"formula": "Ba4Cr2WMoO12", "space_group": "R-3m", "property": "magnetocrystalline anisotropy and orbital moments", "method": {"name": "r²SCAN with spin–orbit coupling, by second variation with a local stand-in for r²SCAN's exchange–correlation kernel in the spins' response", "program": "dft", "known_error": "On insulators with first-row d³ or high-spin d⁵ ions in our tests, it missed the measured anisotropy by up to 0.35 meV per magnetic atom."}, "notes": ["The finest k-mesh has 800 points, with 276 empty bands and a smearing of 0.1 eV.", "In the calculated order, spins are opposed in all of the Cr–Mo pairs at 4.00 Å and in none of the Cr–Cr pairs at 5.65 Å. The real crystal's pattern can be another.", "The remaining notes are on the crystal's structure and ground state.", "The gap in r²SCAN+U may be too narrow, but a U on Mo or W can also open a gap in a crystal that is really a metal.", "r²SCAN+U can choose the wrong magnetic order, or give one to a crystal that really has none."], "caution": "Some of these results are doubtful; see the notes after them.", "values": {"anisotropy_constant_MJ_per_m3": null}, "structure": {"cell": {"a": 5.67, "c": 28.014}, "sites": [["Ba", "6c", 0, 0, 0.1271], ["Ba", "6c", 0, 0, 0.3769], ["Cr", "6c", 0, 0, 0.249], ["W", "3a", 0, 0, 0], ["Mo", "3b", 0, 0, 0.5], ["O", "18h", 0.1612, 0.8388, 0.9604], ["O", "18h", 0.1658, 0.8342, 0.2103]], "relaxed_in": "r²SCAN+U (U = 1 eV on Cr, 3 eV on W and 2.7 eV on Mo)", "starting_structure": "a calculated one from the Materials Project"}, "ground_state": {"method": "r²SCAN+U", "program": "dft", "energy_above_hull_meV_per_atom": 23, "magnetic_order": "antiferromagnetic"}, "notes_on_the_results": {"notes": ["None of the figures below is given as a value, since r²SCAN loses the gap that the crystal has in its ground state.", "Spin–orbit coupling is added to the collinear state by second variation. In r²SCAN the spin moments within atomic spheres are Cr ±2.25, Mo ±0.95 μB. This calculation leaves out the U, so its moments and gap differ from the ground state's. The magnetic atoms are taken to be those of Cr and Mo.", "The easy axis comes out as c. Spins at right angles to it, along a, cost 0.0135 meV per magnetic atom more, so K = 0.0250 MJ/m³, to within about 0.0205 from the k-points and their smearing.", "Orbital moments within atomic spheres, in second variation, with the spins along c and then along a, and positive where parallel to the atom's spin: Cr −0.026 and −0.025; Mo −0.088 and −0.084 μB."]}, "run_times": {"this_property": ["r²SCAN single point with force-theorem magnetic anisotropy, 3 runs (40 atoms, spin-polarised): from 88 s (49 k-points) to 9.8 min (100 k-points, 800-point k-mesh for the non-self-consistent bands) on 16 vCPUs (AMD EPYC), summing to 14 min.", "pymatgen, Ewald sums of magnetic dipoles: 1 s on 4 vCPUs (Intel Xeon).", "Together these used 3.9 vCPU-hours."]}}